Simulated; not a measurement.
{"formula": "RbCeTa2O7", "space_group": "P4/mmm", "property": "altermagnetism and spin splitting", "method": {"name": "r²SCAN+U (U = 1 eV on Ce)", "program": "dft", "known_error": "Its classing of a given order agreed with a second analysis for all 137 antiferromagnets in our tests, so it is as sure as the calculated order and structure."}, "notes": ["In the calculated order, spins are opposed in all of the Ce–Ce pairs at 3.87 Å and in none at 5.48 Å. The real crystal's pattern can be another.", "The values leave out spin–orbit coupling.", "The remaining notes are on the crystal's structure and ground state.", "In our tests on UO₂, CeO₂ and CeF₃, the gap in r²SCAN+U was about 1 to 3 eV too narrow (against the measured gaps in Chen and Kaltsoyannis, J. Phys. Chem. C 126, 11426, 2022; Lukens et al., Chemical Science, 2023; and Itoh et al., Journal of Luminescence, 2009).", "r²SCAN+U can choose the wrong magnetic order, or give one to a crystal that really has none."], "values": {"is_altermagnet": false, "largest_spin_moment_within_a_sphere_μB": 0.96}, "structure": {"cell": {"a": 3.874, "c": 11.194}, "sites": [["Rb", "1a", 0, 0, 0], ["Ce", "1b", 0, 0, 0.5], ["Ta", "2h", 0.5, 0.5, 0.2978], ["O", "1d", 0.5, 0.5, 0.5], ["O", "2h", 0.5, 0.5, 0.1384], ["O", "4i", 0, 0.5, 0.3365]], "relaxed_in": "r²SCAN+U (U = 1 eV on Ce)", "starting_structure": "a calculated one, made by putting other elements into a structure from the Materials Project or the Crystallography Open Database and relaxing it with the learned potential PET-OMat"}, "ground_state": {"method": "r²SCAN+U", "program": "dft", "energy_above_hull_meV_per_atom": 28, "magnetic_order": "antiferromagnetic"}, "notes_on_the_results": {"notes": ["It isn't an altermagnet, since a translation takes one spin's atoms to the other's, which makes the two spins' bands the same at every k-point. None of the orders that were searched is one."]}}